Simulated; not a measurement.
{"formula": "ScGa3", "space_group": "Pm-3m", "property": "plasma frequency and Fermi velocity", "method": {"name": "r²SCAN", "program": "The DFT code and BoltzTraP2 26.3.1", "known_error": "In our tests on 28 metals, its plasma frequencies missed the measured ones by 13% in the median and were mostly too high, most of all in the magnets Fe and FeSn, at 1.7 and 2.6 times the measured."}, "notes": ["BoltzTraP2 interpolated the bands from 728 irreducible k-points. The sums over the Fermi surface are at 300 K, without spin–orbit coupling. The plasma frequency is Drude's, unscreened. All electrons are taken to have one mean free path λ, which isn't calculated. Correlations that make electrons heavier are left out."], "structure": {"cell": {"a": 4.073}, "sites": [["Sc", "1a", 0, 0, 0], ["Ga", "3c", 0, 0.5, 0.5]], "relaxed_in": "r²SCAN", "starting_structure": "a measured one from the Crystallography Open Database"}, "values": {"plasma_frequency_eV": 7.16, "rms_fermi_velocity_1e5_m_per_s": 8.78, "resistivity_times_mean_free_path_1e-16_ohm_m2": 9.3}, "ground_state": {"method": "r²SCAN", "program": "dft", "energy_above_hull_meV_per_atom": 0, "magnetic_order": "none"}, "run_times": {"this_property": ["r²SCAN single point with band energies, 7 runs (4 atoms, 686 k-points): from 3 s (bands at 55 k-points) to 9 s (bands at 728 k-points) on 4 vCPUs (AMD EPYC), summing to 39 s.", "BoltzTraP2, band interpolation and Boltzmann transport, 4 runs (4 atoms, 3 bands): from 8 s (55 irreducible k-points) to 15 s (728 irreducible k-points) on 4 vCPUs (Intel Xeon), summing to 45 s.", "Together these used 5.6 vCPU-minutes."]}}